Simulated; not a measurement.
{"formula": "Cr4SnSe8", "space_group": "F-43m", "property": "shifts of the vibrations at Γ with pressure", "method": {"name": "harmonic modes at Γ, from force constants by displacements in r²SCAN, in cells with 2% less and more volume, with the shape and atoms relaxed, in the same magnetic order", "program": "The DFT code, with our own scripts for the modes and their slopes", "known_error": "In our only test on a metal, Sb, the slope was nearly twice the measured one, while in 14 insulators without moments, half of 62 measured slopes, all under 10 cm⁻¹ per GPa, were met within 0.4."}, "notes": ["A Grüneisen parameter is −d ln ν/d ln V, and a slope is that times the frequency over the bulk modulus, both at zero pressure and 0 K.", "In our tests, two codes' Grüneisen parameters differed by up to 0.15 for lines above 170 cm⁻¹, and mostly by up to 0.4 for those from 90 to 150, and none under 90 was compared. For a line near 90 cm⁻¹ that pressure softens fast, they were −5.9 and −4.4.", "In our tests on 20 non-magnetic metals in r²SCAN, 1.5 times the k-points along each axis changed the highest line's Grüneisen parameter by 3% or less in 18, and by 10 and 14% in the other two.", "The k-points can move a metal's low modes far: in our tests a denser mesh raised one by half in one metal, and made a large imaginary one real in another.", "The values leave out spin–orbit coupling.", "The remaining notes are on the crystal's structure and ground state.", "Without a U, r²SCAN can turn an insulating sulfide or selenide with moments into a metal, as r²SCAN did GaV₄S₈ in our tests, though most such metals had no gap in HSE06 either.", "r²SCAN can give a metal moments that are too large, or that the real one lacks, and can choose the wrong order."], "caution": "Some of these results are doubtful; see the notes after them.", "structure": {"cell": {"a": 10.675}, "sites": [["Cr", "16e", 0.3836, 0.3836, 0.3836], ["Sn", "4a", 0, 0, 0], ["Se", "16e", 0.1392, 0.1392, 0.1392], ["Se", "16e", 0.6156, 0.6156, 0.6156]], "relaxed_in": "r²SCAN", "starting_structure": "a calculated one, made by putting other elements into a structure from the Materials Project or the Crystallography Open Database and relaxing it with the learned potential PET-OMat"}, "values": {"highest_mode_slope_cm-1_per_GPa": 5.4, "highest_mode_gruneisen_parameter": 0.95, "least_gruneisen_parameter_of_modes_from_50_cm-1": 0.0, "modes": [{"frequency_cm-1": 86, "symmetry": "T2", "allowed_in": "Raman and infrared", "gruneisen_parameter": 0.0, "slope_cm-1_per_GPa": 0.1, "kinetic_energy_and_motion": "Se 48%, Sn 41%"}, {"frequency_cm-1": 88, "symmetry": "T1", "allowed_in": "neither Raman nor infrared", "gruneisen_parameter": 0.4, "slope_cm-1_per_GPa": 0.6, "kinetic_energy_and_motion": "Se 71%, Cr 29%"}, {"frequency_cm-1": 121, "symmetry": "T2", "allowed_in": "Raman and infrared", "gruneisen_parameter": 0.8, "slope_cm-1_per_GPa": 1.9, "kinetic_energy_and_motion": "Se 83%"}, {"frequency_cm-1": 130, "symmetry": "T1", "allowed_in": "neither Raman nor infrared", "gruneisen_parameter": 1.4, "slope_cm-1_per_GPa": 3.7, "kinetic_energy_and_motion": "Se 99%"}, {"frequency_cm-1": 138, "symmetry": "E", "allowed_in": "Raman", "gruneisen_parameter": 0.8, "slope_cm-1_per_GPa": 2.2, "kinetic_energy_and_motion": "Se 83%, Cr 17%"}, {"frequency_cm-1": 143, "symmetry": "E", "allowed_in": "Raman", "gruneisen_parameter": 0.8, "slope_cm-1_per_GPa": 2.2, "kinetic_energy_and_motion": "Se 91%"}, {"frequency_cm-1": 170, "symmetry": "T2", "allowed_in": "Raman and infrared", "gruneisen_parameter": 0.99, "slope_cm-1_per_GPa": 3.3, "kinetic_energy_and_motion": "Se 96%"}, {"frequency_cm-1": 172, "symmetry": "A1", "allowed_in": "Raman", "gruneisen_parameter": 0.29, "slope_cm-1_per_GPa": 1.0, "kinetic_energy_and_motion": "Se 93%"}, {"frequency_cm-1": 209, "symmetry": "A1", "allowed_in": "Raman", "gruneisen_parameter": 1.58, "slope_cm-1_per_GPa": 6.4, "kinetic_energy_and_motion": "Se 100%; stretches Sn–Se"}, {"frequency_cm-1": 220, "symmetry": "T2", "allowed_in": "Raman and infrared", "gruneisen_parameter": 1.79, "slope_cm-1_per_GPa": 7.7, "kinetic_energy_and_motion": "Se 60%, Sn 37%; stretches Sn–Se"}, {"frequency_cm-1": 228, "symmetry": "E", "allowed_in": "Raman", "gruneisen_parameter": 1.21, "slope_cm-1_per_GPa": 5.3, "kinetic_energy_and_motion": "Cr 74%, Se 26%; stretches Cr–Se"}, {"frequency_cm-1": 238, "symmetry": "T1", "allowed_in": "neither Raman nor infrared", "gruneisen_parameter": 0.89, "slope_cm-1_per_GPa": 4.1, "kinetic_energy_and_motion": "Cr 70%, Se 30%; stretches Cr–Se"}, {"frequency_cm-1": 252, "symmetry": "T2", "allowed_in": "Raman and infrared", "gruneisen_parameter": 1.03, "slope_cm-1_per_GPa": 5.0, "kinetic_energy_and_motion": "Cr 72%, Se 26%; stretches Cr–Se"}, {"frequency_cm-1": 280, "symmetry": "T2", "allowed_in": "Raman and infrared", "gruneisen_parameter": 0.78, "slope_cm-1_per_GPa": 4.3, "kinetic_energy_and_motion": "Cr 78%, Se 21%; stretches Cr–Se"}, {"frequency_cm-1": 290, "symmetry": "A1", "allowed_in": "Raman", "gruneisen_parameter": 0.95, "slope_cm-1_per_GPa": 5.4, "kinetic_energy_and_motion": "Cr 93%; stretches Cr–Se"}], "bulk_modulus_GPa": 51}, "ground_state": {"method": "r²SCAN", "program": "dft", "energy_above_hull_meV_per_atom": 5, "magnetic_order": "ferromagnetic", "kind_of_order_is_decided_in_this_method": false}, "notes_on_the_results": {"notes": ["If it's really a metal, free electrons largely hide the infrared lines.", "A separate calculation of its harmonic spectrum, by frozen waves, found no imaginary mode at its own wavevectors.", "The remaining notes are on the crystal's structure and ground state.", "The magnetic order is undecided, since the lowest states are too close to rank with confidence.", "Spin–orbit coupling takes the ground state's density of states at the Fermi level from 0.14 to 0.00 per eV per atom."]}, "run_times": {"this_property": ["r²SCAN relaxation in a fixed cell, 3 runs (13 atoms, 7×7×7 k-mesh, spin-polarised): from 36 s (4 steps) to 55 s (5 steps) on 16 vCPUs (AMD EPYC), summing to 2.4 min.", "r²SCAN finite-difference Γ-point phonons with their ground state, 3 runs (13 atoms, 7×7×7 k-mesh, spin-polarised): 9.2 to 13 min each on 16 vCPUs (Intel Xeon), summing to 32 min.", "Together these used 9.0 vCPU-hours."]}}